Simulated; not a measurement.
{"formula": "Zn3P2S8", "space_group": "P-4n2", "property": "point defect", "of": {"defect": "Zn on S's site", "site_is_one_of": [["S", "8i", 0.0235, 0.7485, 0.8622], ["S", "8i", 0.0312, 0.237, 0.3749]]}, "method": {"name": "HSE06 supercell at one k-point, with the atoms held where r²SCAN left them after a search in PBEsol, and corrected for its size", "program": "VASP 6.6.1, with our DFT code for the band gap and the permittivities, and pydefect 0.10.1 for the correction"}, "notes": ["Charges from +4 to −4 were calculated, in a supercell of 52 atoms whose images lie 11.1 Å apart. There, at one mean-value k-point, away from Γ, VASP relaxed 32 defect structures with PBEsol, and then, with r²SCAN, the best at each charge that the defect held. A relaxation stops, often at its first step in the second functional, once it is predicted to gain under 4 meV more in the first or 8 meV in the second, and that gain is counted. One that runs out of steps may have up to 50 meV left. The size correction (after Kumagai and Oba) uses a static permittivity of 8.0 to 9.2 by axis.", "The remaining notes are on the crystal's structure and ground state.", "The gap in r²SCAN is typically 20 to 30% too narrow, by our tests."], "caution": "Some of these results are doubtful; see the notes after them.", "structure": {"cell": {"a": 7.833, "c": 9.096}, "sites": [["Zn", "2a", 0, 0, 0], ["Zn", "4h", 0, 0.5, 0.0154], ["P", "4f", 0.2423, 0.2577, 0.25], ["S", "8i", 0.0235, 0.7485, 0.8622], ["S", "8i", 0.0312, 0.237, 0.3749]], "relaxed_in": "r²SCAN", "starting_structure": "a measured one from the Crystallography Open Database"}, "values": {"host_band_gap_eV": 3.46, "stable_charges": null, "transition_levels": [{"charges": "+2/0", "above_valence_band_eV": 2.3, "below_conduction_band_eV": 1.15}, {"charges": "0/-1", "above_valence_band_eV": 2.81, "below_conduction_band_eV": 0.65}, {"charges": "-1/-3", "above_valence_band_eV": null, "below_conduction_band_eV": null}]}, "ground_state": {"method": "r²SCAN", "program": "our DFT code", "energy_above_hull_meV_per_atom": 0, "magnetic_order": "none"}, "notes_on_the_results": {"notes": ["VASP then ran HSE06 on nine of the defect's structures and on the perfect cell, with the atoms held. Those are the states that were stable in r²SCAN or might become so, and the hybrid hasn't tested any other charge. The valence-band top is the perfect cell's highest level, moved by r²SCAN's step from its k-point to the true top, and the gap of 3.5 eV is HSE06's by our DFT code.", "The study in r²SCAN has these doubts. At a charge of −3, but for the move of the conduction-band bottom to HSE06's, electrons are bound hardly more deeply than in the perfect crystal, if at all, and may lie on the host. So that charge isn't counted. The closed shell at a charge of −2 came out unstable beside a stable open one, from whose structure it wasn't started. So a lower form or spin of it may have been missed, and its energy and levels aren't settled. A separate search, for the crystal's doping limits, found this defect lower, with a formation energy at the valence-band top of 9.65 eV at a charge of −2 and 15.60 eV at −4, though perhaps on another site. So a stable charge or a level may be missing or wrong here. Whether a charge more negative than −2 is stable isn't known, since that turns on an energy that this method can't give. The hybrid ran only on its structures, so a level beside a charge of −2 and −3 isn't settled here either.", "As the Fermi level rises through the gap, the defect's charge seems to go from +2 to 0, then −1, then −3. (+2/0) lies 2.30 eV above the valence-band top and 1.15 eV below the conduction-band bottom. It takes more than one electron at once (negative U), and there the charge +1 lies 0.12 eV higher. (0/−1) lies 2.81 eV above the valence-band top and 0.65 eV below the conduction-band bottom. (−1/−3) isn't settled, and came out 2.94 eV above the valence-band top and 0.51 eV below the conduction-band bottom. It takes more than one electron at once (negative U), and there the charge −2 lies 0.66 eV higher.", "Counting from the valence-band top, the study from r²SCAN's energies, in the same gap, has (+2/0) at 2.20 eV; (0/−1) at 2.63 eV; (−1/−3) at 2.87 eV. Not all of that study's levels are settled.", "At a charge of −3, with one unpaired electron and 67% of the atoms' spin on three Zn, it has 1 P at 2.34 Å and 2 Zn at 2.36 to 2.38 Å, where S had 1 P at 2.10 Å and 2 Zn at 2.34 to 2.40 Å, and 2 S atoms have moved 0.8 Å towards the defect's site. At a charge of −1, with one unpaired electron and 68% of the atoms' spin on three Zn, it has 1 P at 2.30 Å and 2 Zn at 2.35 Å, where S had 1 P at 2.10 Å and 2 Zn at 2.34 to 2.40 Å. At a charge of 0, it has 1 P at 2.36 Å and 2 Zn at 2.40 to 2.79 Å, where S had 1 P at 2.10 Å and 2 Zn at 2.34 to 2.40 Å, and lies 0.3 Å off the site. At a charge of +2, it has 4 S at 2.27 to 2.36 Å, where S had 1 P at 2.10 Å and 2 Zn at 2.34 to 2.40 Å (of which 2 Zn are now 5.00 to 5.40 Å away and 1 P is now 3.58 Å away), and lies 3.8 Å off the site.", "At a charge of 0 and −4 at least one starting structure didn't settle, or rearranged the whole cell, and is left out. It didn't settle on every site, so a lower one may have been missed.", "At a charge of +2 it has moved so far that it is really an interstitial beside a vacancy. Only the nearest neighbours are listed, so longer bonds may be left out.", "HSE06 often makes so wide a gap too narrow, by a few tenths of an eV or, in the widest, by over 2 eV, so levels may lie further from one edge or both than is given, and one just inside the true gap may be missed."], "on_the_method": {"known_error": "This sort of defect wasn't checked systematically, but donors' levels deeper than 0.1 eV were 0.3 eV from measured ones on average, and anion vacancies' 0.5 eV."}}, "run_times": {"this_property": ["Our DFT code, r²SCAN single point (26 atoms, 3×3×3 k-mesh): 17 s on 4 vCPUs (AMD EPYC).", "Our DFT code, HSE06 single point with band energies (26 atoms, 3×3×3 k-mesh, bands at 1 k-point): 2.6 min on 16 vCPUs (AMD EPYC).", "Our DFT code, r²SCAN single point with band energies (26 atoms, 32 k-points, bands at 4 k-points): 17 s on 4 vCPUs (AMD EPYC).", "Our DFT code, r²SCAN DFPT Γ-point phonons, permittivity and Born charges with their ground state (26 atoms, 36 k-points, further k-points of its own for the field's response): 1.7 min on 16 vCPUs (AMD EPYC).", "pydefect, finite-size charge corrections, 44 runs: 2 to 3 s each on 4 vCPUs, summing to 1.7 min.", "Its runs, timed or not, include those on the perfect crystal, and the semilocal search for the defect's structures."]}}